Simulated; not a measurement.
{"formula": "CsRbNpCl6", "space_group": "P-31c", "property": "orbital make-up of the electronic states", "method": {"name": "r²SCAN+U (U = 1 eV on Np), with Löwdin's projections of the states", "program": "dft", "known_error": "We haven't tested it with a U on an f shell, and without a U another choice of orbitals often changes a share by 10 to 60% of itself, and typically moves a centre by 0.1 eV, or by 0.3 for an early metal's d and 0.7 for a metal's p."}, "notes": ["The DFT code projects the states on free atoms' orbitals, made orthogonal by Löwdin's method, and our own script averages over energy, so counts and shares are approximate.", "A shell's centre is the mean energy of the middle 80% of its filled states, over all its element's atoms, and its marks are the means around their 10% and 90% points. Its count includes its share of the bonds, so a formally empty shell has one too.", "Energies are from the valence-band top, and states are counted down to −12 eV, or −17 for Cs 5p, Rb 4p, Np 6d and Cl 3p. A shell may have gaps between its marks, so its centre is a mean and needn't be a level. Weight in a distant band can pull a mark far out, and the centre too.", "The U lowers the filled states of the shell that it acts on and raises the empty ones, so these figures depend on its size.", "In reality the 5f states of Np are much changed by spin–orbit coupling and by correlation, which are left out, so their figures are only a rough guide.", "The shares of the highest filled and the lowest empty state are means over any states that are degenerate with them. Those within 0.3 eV can differ, since a flatter band nearby can outweigh that state.", "The rest of the states lies in shells that aren't named, such as most elements' outer s, or in no orbital, as between the atoms. Most metals' empty p shells aren't projected on, so their neighbours' counts and shares take in part of that weight.", "The empty d shell of Cs isn't projected on, so the other atoms' shares take in part of that weight.", "The d shell of Np is wide enough to take in part of the neighbours' states, so its weight in the filled states can be too high.", "These states are calculated without spin–orbit coupling, which would split Cs 5p and Rb 4p.", "The remaining notes are on the crystal's structure and ground state.", "The ground state's moments on neptunium are the spins alone, without the orbital moments that spin–orbit coupling brings. The real moments on neptunium, and their order, may be quite different, or they may vanish.", "With spin–orbit coupling a gap in r²SCAN+U is usually too narrow, so it needn't be nearer the real one than the gap without.", "r²SCAN+U can choose the wrong magnetic order, or give one to a crystal that really has none."], "caution": "The crystal's structure or ground state is in some doubt; see the notes after the results.", "values": {"filled_shells": {"Cs 5p": {"electrons_per_atom": 6.0, "centre_eV": -6.33, "lower_mark_eV": -6.3, "upper_mark_eV": -6.3}, "Rb 4p": {"electrons_per_atom": 6.0, "centre_eV": -9.14, "lower_mark_eV": -9.2, "upper_mark_eV": -9.1}, "Np 6d": {"electrons_per_atom": 2.1, "centre_eV": null, "lower_mark_eV": null, "upper_mark_eV": -1.8}, "Np 5f": {"electrons_per_atom": 3.8, "centre_eV": -0.77, "lower_mark_eV": -1.6, "upper_mark_eV": -0.1}, "Cl 3p": {"electrons_per_atom": 5.5, "centre_eV": -1.48, "lower_mark_eV": -2.5, "upper_mark_eV": -0.6}}, "shares_within_0.3_eV_of_the_valence_band_top_percent": {"Np 5f": 59, "Cl 3p": 40, "the rest": 1}, "shares_within_0.3_eV_of_the_conduction_band_bottom_percent": {"Np 5f": 85, "Cl 3p": 13, "the rest": 2}, "shares_of_the_highest_filled_state_percent": {"Cl 3p": 50, "Np 5f": 49, "the rest": 1}, "shares_of_the_lowest_empty_state_percent": {"Np 5f": 86, "Cl 3p": 12, "the rest": 3}, "other_spins_edge_below_the_valence_band_top_eV": 0.51, "other_spins_edge_above_the_conduction_band_bottom_eV": 0.65, "top_and_bottom_have_opposite_spins": false}, "structure": {"cell": {"a": 8.305, "c": 11.325}, "sites": [["Cs", "2c", "1/3", "2/3", 0.25], ["Rb", "2b", 0, 0, 0], ["Np", "2d", "2/3", "1/3", 0.25], ["Cl", "12i", 0.0794, 0.4015, 0.6187]], "relaxed_in": "r²SCAN+U (U = 1 eV on Np)", "starting_structure": "a calculated one from the Alexandria database"}, "ground_state": {"method": "r²SCAN+U", "program": "dft", "energy_above_hull_meV_per_atom": 41, "magnetic_order": "ferromagnetic", "kind_of_order_is_decided_in_this_method": false}, "notes_on_the_results": {"notes": ["Part of Np 6d lies far down, among the s bands, which pull its lower mark down to −13.8 eV, and can pull its centre too, which comes out at −4.32 eV, so neither is given as a value.", "The highest energy at which Cs 5p holds most of the states is −6.30 eV, and the next band begins 3.50 eV above that. The highest energy at which Rb 4p holds most of the states is −9.05 eV, and the next band begins 2.70 eV above that.", "The remaining notes are on the crystal's structure and ground state.", "The magnetic order is undecided, since the lowest states are too close to rank with confidence. The spins lie 7.4 Å or more apart and hardly couple, so they would be paramagnetic at all but the lowest temperatures.", "The gap depends on the order: in r²SCAN+U and on the same k-points, another state, with opposed spins and no net moment, has a gap that is 0.09 eV wider.", "The electrons with a U may settle in several states, and this is the lowest that a search found in this cell."]}, "run_times": {"this_property": ["r²SCAN+U single point with density of states (18 atoms, 48 k-points, 320-point k-mesh for the density of states, spin-polarised): 99 s on 16 vCPUs (Intel Xeon)."]}}